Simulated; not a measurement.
{"material": "amorphous Si₈₅Mg₉Al₆ oxide", "family": "silicate glasses and oxynitrides", "design": {"base": "Si", "second": "Mg", "second_percent": 9, "third": "Al", "third_percent": 6, "fourth": null, "fourth_percent": 0, "nitrogen": 0}, "nominal_atomic_percent": {"Al": 2.08, "Mg": 3.12, "O": 65.28, "Si": 29.51}, "method": "One cell of this glass, which learned potentials quenched from the melt and DFT then relaxed. One cell's values scatter about the glass's. Springs kept the hot anions from pairing. So fast a quench leaves more disorder than a real glass has, and the composition may really crystallise or unmix. VASP then calculated the cells in r²SCAN+rVV10 at one k-point, without spin. A cell counts as relaxed if no force is over 0.15 eV/Å. A learned potential proposes how the ions follow a strain or a field, and directions in which it slides are pinned. That can leave one cell's modulus a fifth too high. The moduli are Voigt's averages, an upper bound. Neighbours are counted within 1.32 times the cation's usual distance to its three nearest anions, and their means are over the cations. The mean bond length averages each kind of bond's median. The formation energy is from the elements' crystals and molecules, whose runs had their own cutoff and k-meshes, with no correction. The electrons' responses are plain r²SCAN's. The spectrum is of independent electrons on a finer mesh, with the empty bands raised by HSE06's shift. Tauc's line is fitted where α is 30,000 to 200,000 per cm, and no gap is given where it ends well below the cells' lowest transitions. The index is at 633 nm, from ε∞ in a finite field, with that spectrum's dispersion.", "check_against_measurements": {"summary": "Against measurements on dense films and bulk glasses of oxides and oxynitrides, this method's mean error, and its root-mean-square error in a change, were: density 1% low and 5% (45 cases); Young's modulus 18% low and 21% (29 cases); index 1% high and 3% (34 cases); dielectric constant κ 3% low and 37% (76 cases); Tauc gap 13% low and 23% (31 cases, and 1 with no value). Over amorphous materials of all sorts, they were 1% high and 2% for 50 bond lengths, and 1% high and 13% for 53 coordination numbers. No formation energy or thermal conductivity was compared.", "properties": {"density": {"bar": "met", "least_change_taken_as_resolved": "12%"}, "Young's modulus": {"bar": "missed, with an error in a change of 21% (23% among films), against a bar of 11% and 64% for predicting no change", "least_change_taken_as_resolved": "26%"}, "refractive index": {"bar": "missed, with an error in a change of 4.1% among films, against a bar of 3.5% and 19% for predicting no change", "least_change_taken_as_resolved": "7%"}, "dielectric constant κ": {"bar": "missed, with an error in a change of 37% (45% among films), against a bar of 15% and 90% for predicting no change", "least_change_taken_as_resolved": "57%"}, "Tauc gap": {"bar": "missed, with an error in a change of 23%, against a bar of 9% and 39% for predicting no change", "least_change_taken_as_resolved": "26%"}, "mean bond length": {"bar": "missed, with an error in a change of 2.7% among films, against a bar of 2% and 22% for predicting no change", "least_change_taken_as_resolved": "4%"}, "mean coordination number": {"bar": "missed, with an error in a change of 13% (15% among films), against a bar of 10% and 69% for predicting no change", "least_change_taken_as_resolved": "17%"}}}, "atoms_in_the_cell": {"Al": 2, "Mg": 3, "O": 64, "Si": 29}, "density_g_per_cm3": 2.421, "youngs_modulus_gpa": 70.009, "mean_coordination": 4.029, "mean_bond_length_angstrom": 1.678, "formation_energy_ev_per_atom": -2.965, "static_dielectric_constant": 4.557, "refractive_index": 1.511, "tauc_gap_ev": 7.118, "bulk_modulus_gpa": 55.239, "shear_modulus_gpa": 27.161, "electronic_dielectric_constant": 2.257, "hse06_gap_between_levels_at_gamma_ev": 6.24, "failures": [], "structure_from_the_learned_potential": {"cubic_cell_side_angstrom": 11.06, "positions_angstrom": {"Al": [[0.704, 8.972, 3.469], [9.857, 1.646, 8.459]], "Mg": [[0.944, 4.219, 10.316], [6.015, 6.917, 1.283], [3.451, 4.953, 7.308]], "O": [[5.161, 1.923, 3.791], [9.32, 2.956, 7.506], [6.787, 3.247, 2.362], [9.733, 0.965, 0.482], [3.656, 7.904, 5.083], [4.034, 8.649, 8.987], [6.823, 3.343, 6.924], [5.935, 9.023, 2.358], [10.11, 9.269, 3.002], [6.287, 7.307, 9.061], [4.816, 6.024, 6.531], [9.307, 6.996, 4.714], [10.248, 9.38, 9.116], [8.534, 0.589, 8.863], [2.456, 4.014, 9.09], [9.726, 0.269, 4.617], [8.246, 11.054, 2.348], [2.284, 1.299, 1.409], [4.473, 4.303, 3.482], [10.327, 6.546, 2.308], [3.207, 0.988, 5.3], [3.319, 9.299, 2.461], [2.067, 3.353, 3.066], [8.88, 3.482, 0.811], [6.405, 9.937, 9.015], [8.507, 4.958, 3.025], [2.35, 1.823, 7.67], [2.426, 5.701, 4.171], [2.785, 3.563, 5.629], [2.579, 8.677, 0.028], [4.478, 3.121, 7.933], [7.119, 0.514, 11.031], [6.128, 7.483, 4.622], [4.616, 0.158, 1.327], [10.503, 2.747, 9.799], [4.46, 2.765, 1.323], [3.525, 1.695, 10.175], [7.791, 9.543, 4.335], [7.007, 5.401, 0.832], [1.176, 10.532, 4.068], [0.763, 1.737, 5.503], [4.118, 6.984, 1.382], [10.612, 6.602, 7.125], [0.426, 3.051, 0.943], [4.955, 10.545, 4.087], [1.588, 7.477, 8.904], [1.78, 10.091, 9.087], [5.502, 8.622, 6.865], [6.1, 1.467, 8.813], [0.653, 9.012, 7.044], [11.022, 0.506, 7.863], [7.909, 5.106, 8.585], [1.011, 7.813, 4.694], [8.16, 7.323, 7.199], [8.758, 7.318, 9.818], [7.774, 7.433, 2.649], [0.956, 5.737, 0.347], [5.564, 1.139, 6.278], [0.129, 1.602, 2.989], [8.721, 5.004, 6.112], [8.679, 9.566, 0.177], [2.059, 6.528, 6.644], [1.451, 7.778, 2.092], [10.782, 8.072, 0.224]], "Si": [[7.072, 0.317, 9.401], [0.899, 7.444, 7.413], [7.786, 4.329, 1.686], [9.021, 10.301, 3.574], [3.183, 2.593, 8.847], [8.446, 11.059, 0.753], [2.987, 8.063, 1.451], [10.045, 2.529, 0.278], [5.802, 2.247, 7.45], [9.222, 6.522, 6.256], [2.969, 4.217, 4.075], [2.237, 2.01, 6.066], [4.699, 10.114, 2.539], [8.221, 4.066, 7.327], [0.214, 0.712, 4.355], [9.606, 8.59, 10.345], [3.757, 1.438, 0.738], [0.365, 10.097, 8.26], [6.891, 8.442, 3.601], [1.264, 2.319, 2.136], [9.012, 6.47, 3.203], [5.251, 3.091, 2.706], [7.768, 6.726, 8.682], [0.319, 6.909, 1.153], [4.757, 0.866, 4.905], [2.511, 8.712, 9.505], [5.565, 8.663, 8.476], [2.314, 7.023, 5.075], [5.039, 7.434, 5.842]]}}, "structure_relaxed_by_dft": {"cubic_cell_side_angstrom": 11.047, "positions_angstrom": {"Al": [[0.699, 8.965, 3.461], [9.853, 1.655, 8.444]], "Mg": [[0.944, 4.22, 10.293], [6.014, 6.917, 1.299], [3.437, 4.955, 7.323]], "O": [[5.191, 1.902, 3.775], [9.314, 2.965, 7.495], [6.781, 3.245, 2.325], [9.723, 0.961, 0.489], [3.643, 7.902, 5.089], [4.025, 8.665, 8.953], [6.811, 3.34, 6.906], [5.935, 9.005, 2.342], [10.093, 9.265, 2.995], [6.276, 7.312, 9.051], [4.807, 6.017, 6.533], [9.297, 6.998, 4.704], [10.223, 9.371, 9.097], [8.529, 0.61, 8.861], [2.437, 4.004, 9.057], [9.705, 0.267, 4.631], [8.222, 11.046, 2.358], [2.278, 1.279, 1.417], [4.48, 4.286, 3.491], [10.309, 6.538, 2.295], [3.201, 1.003, 5.255], [3.314, 9.281, 2.472], [2.069, 3.337, 3.068], [8.888, 3.491, 0.798], [6.398, 9.941, 9.0], [8.497, 4.946, 3.023], [2.363, 1.794, 7.652], [2.425, 5.699, 4.155], [2.781, 3.565, 5.626], [2.612, 8.638, 0.035], [4.466, 3.125, 7.919], [7.107, 0.517, 11.025], [6.108, 7.458, 4.603], [4.608, 0.142, 1.316], [10.505, 2.739, 9.781], [4.441, 2.754, 1.329], [3.513, 1.69, 10.164], [7.776, 9.522, 4.341], [7.024, 5.42, 0.817], [1.169, 10.52, 4.07], [0.757, 1.744, 5.5], [4.117, 6.948, 1.432], [10.596, 6.6, 7.121], [0.437, 3.043, 0.937], [4.958, 10.517, 4.087], [1.594, 7.462, 8.899], [1.76, 10.081, 9.113], [5.508, 8.619, 6.844], [6.09, 1.483, 8.811], [0.67, 9.007, 7.04], [11.01, 0.512, 7.847], [7.89, 5.104, 8.567], [0.998, 7.804, 4.684], [8.146, 7.326, 7.191], [8.752, 7.302, 9.809], [7.763, 7.421, 2.642], [0.969, 5.729, 0.354], [5.545, 1.13, 6.28], [0.116, 1.596, 2.987], [8.701, 5.009, 6.095], [8.668, 9.55, 0.188], [2.051, 6.51, 6.633], [1.441, 7.775, 2.093], [10.782, 8.064, 0.214]], "Si": [[7.065, 0.33, 9.391], [0.902, 7.435, 7.407], [7.787, 4.332, 1.669], [9.001, 10.291, 3.581], [3.176, 2.583, 8.831], [8.431, 11.045, 0.762], [2.987, 8.035, 1.472], [10.042, 2.524, 0.274], [5.788, 2.248, 7.44], [9.209, 6.526, 6.246], [2.968, 4.212, 4.071], [2.237, 2.009, 6.051], [4.696, 10.094, 2.536], [8.205, 4.066, 7.308], [0.204, 0.713, 4.359], [9.594, 8.58, 10.334], [3.747, 1.424, 0.737], [0.362, 10.09, 8.254], [6.878, 8.426, 3.597], [1.26, 2.307, 2.139], [9.0, 6.459, 3.198], [5.254, 3.082, 2.701], [7.753, 6.724, 8.674], [0.323, 6.904, 1.152], [4.76, 0.858, 4.894], [2.512, 8.7, 9.502], [5.56, 8.668, 8.456], [2.304, 7.016, 5.065], [5.031, 7.424, 5.834]]}}, "run_times": ["melt and quench on the learned potential PET-MAD-S 1.6 (with VASP's single points, to correct its pressure), 6 runs (98 to 101 atoms): 2,802 to 8,162 s each on 4 vCPUs (AMD EPYC, Intel Xeon).", "r²SCAN+rVV10 relaxation in VASP, 6 runs (98 to 101 atoms): 213 to 721 s each on 16 vCPUs (AMD EPYC, Intel Xeon).", "r²SCAN response to a field in VASP, 4 runs (98 to 101 atoms): 830 to 1,551 s each on 16 vCPUs (AMD EPYC, Intel Xeon).", "r²SCAN response to a field in VASP (again, by damped steps, as the Born charges had missed their sum rule), 3 runs (98 to 101 atoms): 1,758 to 3,102 s each on 16 vCPUs (AMD EPYC).", "r²SCAN+rVV10 force constants in VASP, 4 runs (98 to 101 atoms): 438 to 857 s each on 16 vCPUs (AMD EPYC, Intel Xeon).", "r²SCAN+rVV10 elastic constants in VASP, 6 runs (98 to 101 atoms): 846 to 1,231 s each on 16 vCPUs (AMD EPYC).", "HSE06 levels in VASP, 4 runs (98 to 101 atoms): 142 to 183 s each on 16 vCPUs (AMD EPYC, Intel Xeon).", "r²SCAN optical spectrum in VASP, 4 runs (98 to 101 atoms): 444 to 1,250 s each on 16 vCPUs (AMD EPYC)."]}